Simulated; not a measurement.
{"formula": "Mg4Ag4Zn3", "space_group": "I4/mmm", "property": "relaxed structure and formation energy", "method": {"name": "r²SCAN", "program": "dft", "known_error": "On alloys and other crystals with few anions or none in our tests, it missed measured formation enthalpies by 0.05 eV per atom and volumes by 1.5% on average. Its competing phases and elements may have used any of our builds. Put on one zero, their energies agreed within 0.13 meV per atom in nine of ten, but about one magnetic run in fifty ended in another state."}, "notes": ["The hull is built from a list of measured and predicted phases of these elements, in the same method. Most of those were relaxed by a learned potential and then loosely by DFT, which in a few left the potential's cell as it was.", "In our tests the cohesive energies of 22 transition metals missed by 0.4 eV per atom on average, and a compound carries its elements' errors in proportion.", "The states at the Fermi level are averaged over about 0.1 eV.", "A label such as Mg1 counts that element's sites, in the structure's order.", "The formation energy is relative to hcp Mg, fcc Ag and hcp Zn.", "Our list of phases has no other structure of this formula, so none was compared."], "structure": {"cell": {"a": 3.347, "c": 33.645}, "sites": [["Mg", "4e", 0, 0, 0.1822], ["Mg", "4e", 0, 0, 0.4532], ["Ag", "4e", 0, 0, 0.0945], ["Ag", "4e", 0, 0, 0.2739], ["Zn", "2a", 0, 0, 0], ["Zn", "4e", 0, 0, 0.3646]], "relaxed_in": "r²SCAN", "before_relaxation": {"source": "a calculated one from the Alexandria database", "space_group": "Immm", "cell": {"a": 3.225, "b": 3.587, "c": 33.662}, "sites": [["Mg", "4i", 0, 0, 0.1824], ["Mg", "4i", 0, 0, 0.4524], ["Ag", "4i", 0, 0, 0.0945], ["Ag", "4i", 0, 0, 0.2744], ["Zn", "2a", 0, 0, 0], ["Zn", "4i", 0, 0, 0.3635]]}}, "values": {"formation_energy_eV_per_atom": -0.12, "energy_above_hull_meV_per_atom": 57, "cohesive_energy_eV_per_atom": 2.19, "band_gap_eV": 0.0, "states_at_fermi_level_per_eV_per_atom": 0.27, "unenhanced_sommerfeld_coefficient_mJ_per_K2_per_mol_of_atoms": 0.64, "density_g_per_cm3": 6.39, "volume_Å3_per_atom": 17.14, "magnetic_order": "none", "dimensions_of_bonding": 3, "is_polar": false, "nearest_neighbours_Å": {"Ag–Zn": 2.74, "Mg–Ag": 2.79, "Mg–Zn": 2.84}, "neighbours": {"Mg1": "6 Ag (4 at 2.79, 1 at 2.95 and 1 at 3.09 Å) and 4 Zn at 2.84 Å", "Mg2": "5 Zn (4 at 2.84 and 1 at 2.98 Å), 4 Ag at 2.86 Å and 5 Mg (1 at 3.15 and 4 at 3.35 Å)", "Ag1": "5 Zn (4 at 2.74 and 1 at 3.18 Å) and 5 Mg (4 at 2.86 and 1 at 2.95 Å)", "Ag2": "5 Mg (4 at 2.79 and 1 at 3.09 Å), 4 Ag at 2.86 Å and 1 Zn at 3.05 Å", "Zn1": "8 Mg at 2.84 Å and 2 Ag at 3.18 Å", "Zn2": "5 Ag (4 at 2.74 and 1 at 3.05 Å) and 5 Mg (4 at 2.84 and 1 at 2.98 Å)"}, "shortest_distances_of_other_pairs_Å": {"Zn–Zn": 3.35}, "lowest_mixture_of_other_formulas": [{"formula": "MgAgZn", "space_group": "Imma", "share_of_atoms": 0.818, "formation_energy_eV_per_atom": -0.17, "structure_is_by_analogy": true}, {"formula": "MgAg", "space_group": "Pm-3m", "share_of_atoms": 0.182, "formation_energy_eV_per_atom": -0.211, "structure_is_from": "the Materials Project"}], "energy_above_that_mixture_meV_per_atom": 57}, "notes_on_the_results": {"notes": ["DFT reaches this structure both by itself and after a learned potential has taken the relaxation's first steps. No distortion of lower symmetry was looked for, except any that an order of spins or orbitals brings, so the crystal may be unstable against one.", "The crystal's relaxation began in space group Immm with 11 atoms in the primitive cell, and ended within 0.03 Å of the higher symmetry of space group I4/mmm.", "No lower state came from starting with parallel spins."]}, "run_times": {"relaxation_and_ground_state": ["The learned potential PET-MAD, first guess at the structure, which DFT may not use (11 atoms): 13 s on 4 vCPUs (AMD EPYC).", "r²SCAN single point, 3 runs (11 atoms): from 11 s (256 k-points, light settings) to 16 s (49 k-points, spin-polarised) on 4 vCPUs (AMD EPYC), summing to 42 s.", "r²SCAN single point, 2 runs (11 atoms, 256 k-points, spin-polarised, light settings): 9 to 10 s each on 16 vCPUs (AMD EPYC).", "r²SCAN relaxation, 2 runs (11 atoms): 14 s (240 k-points, 11 steps) and 15 s (484 k-points, 5 steps) on 16 vCPUs (AMD EPYC).", "r²SCAN relaxation, 2 runs (11 atoms, 81 k-points): 10 s (2 steps) and 27 s (7 steps) on 4 vCPUs (AMD EPYC).", "r²SCAN single point with band energies (11 atoms, 240 k-points, bands at 270 k-points): 17 s on 16 vCPUs (AMD EPYC).", "Together these used 23 vCPU-minutes."]}}